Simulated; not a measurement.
{"formula": "C2H10AlB5N2O10", "space_group": "Pc", "property": "band gap", "method": {"name": "HSE06, without phonons or spin–orbit coupling, but for the values that name the coupling", "program": "dft"}, "values": {"band_gap_eV": 7.2, "gap_type": "direct", "valence_top_at": "Γ", "conduction_bottom_at": "Γ", "least_direct_gap_eV": 7.2, "band_gap_with_spin_orbit_eV": 7.2}, "structure": {"cell": {"a": 6.657, "b": 7.963, "c": 10.382, "beta": 98.04}, "sites": [["N", "2a", 0, 0.1068, 0], ["N", "2a", 0.0525, 0.3129, 0.6808], ["H", "2a", 0.0783, 0.0692, 0.7558], ["H", "2a", 0.0804, 0.4362, 0.7072], ["H", "2a", 0.1519, 0.1141, 0.043], ["H", "2a", 0.1384, 0.2826, 0.6074], ["H", "2a", 0.2591, 0.2128, 0.8336], ["H", "2a", 0.8017, 0.2205, 0.8511], ["H", "2a", 0.9085, 0.1346, 0.0718], ["H", "2a", 0.8992, 0.3048, 0.6435], ["H", "2a", 0.9636, -0.012, 0.9663], ["H", "2a", 0.9856, 0.3561, 0.9359], ["Al", "2a", 0.5016, 0.1953, 0.4801], ["B", "2a", 0.105, 0.262, 0.3686], ["B", "2a", 0.3682, 0.3158, 0.2167], ["B", "2a", 0.5589, 0.12, 0.0944], ["B", "2a", 0.5964, 0.4566, 0.6666], ["B", "2a", 0.7413, 0.2931, 0.2765], ["C", "2a", 0.0998, 0.1976, 0.7926], ["C", "2a", 0.9604, 0.2311, 0.8937], ["O", "2a", 0.169, 0.3202, 0.2572], ["O", "2a", 0.2377, 0.2118, 0.474], ["O", "2a", 0.3749, 0.1781, 0.1217], ["O", "2a", 0.406, 0.4765, 0.1585], ["O", "2a", 0.5387, 0.2799, 0.3271], ["O", "2a", 0.5712, -0.013, 0.4945], ["O", "2a", 0.6296, 0.3056, 0.6107], ["O", "2a", 0.7355, 0.1729, 0.1679], ["O", "2a", 0.7615, 0.4629, 0.2321], ["O", "2a", 0.9022, 0.2482, 0.3795]], "relaxed_in": "r²SCAN+rVV10", "starting_structure": "a measured one from the Crystallography Open Database"}, "ground_state": {"method": "r²SCAN+rVV10", "program": "dft", "energy_above_hull_meV_per_atom": 46, "band_gap_eV": 5.89, "magnetic_order": "none"}, "notes_on_the_results": {"notes": ["Spin–orbit coupling doesn't change the gap in r²SCAN on this structure, and so is taken not to change HSE06's."], "on_the_method": {"known_error": "In our tests on 19 crystals other than halides to which it gave over 6 eV, HSE06 missed the measured gap, mostly an edge of absorption, by 0.65 eV on average, and was usually too narrow."}}, "run_times": {"this_property": ["HSE06 single point with band energies (60 atoms, 12 k-points, bands at 6 k-points): 58 s on 16 vCPUs (AMD EPYC).", "r²SCAN single point, 2 runs (60 atoms): 14 s (24 k-points) and 35 s (80 k-points) on 16 vCPUs (AMD EPYC).", "r²SCAN single point with band energies, 2 runs (60 atoms, 24 k-points): 18 s (bands at 5 k-points) and 36 s (bands at 54 k-points) on 16 vCPUs (AMD EPYC).", "r²SCAN+SOC single point with band energies (60 atoms, 24 k-points, with a search for the band edges over many further k-points): 2.9 min on 16 vCPUs (AMD EPYC).", "Together these used 89 vCPU-minutes.", "Of these, the runs added for a study of the band edges with spin–orbit coupling (methods run: r²SCAN, r²SCAN+SOC) used 73 vCPU-minutes.", "A calculation may also rest on runs that weren't added for it."]}}